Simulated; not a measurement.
{"material": "Fm-3m TbAs(100) on Fm-3m ZrN(100)", "family": "joints between two conductors", "design": {"substrate": "ZrN", "film": "TbAs", "fit": 1}, "method": "One abrupt interface between two stoichiometric slabs in vacuum, at 0 K, with the film strained to the substrate. Indices are on the axes of each space group's standard setting. Each crystal was relaxed beforehand in r²SCAN+rVV10 in VASP. The learned potential PET-MAD ranked its faces and endings, and with D3 chose the arrangement, and but for magnetic metals and some other magnets set the film's thinning and inner displacements and each slab's far face, which DFT holds as they are. r²SCAN+rVV10 in our DFT code (PAW, 480 eV, dipole correction) relaxed up to 6 Å on each side of the interface, and the same atoms of each slab alone, for up to three pairs of endings. The values are those of the pair with the highest work of separation less the cost of its two cuts, which is the potential's less what the bare slabs gain in DFT.", "check_against_measurements": {"summary": "The works were compared with published values for 30 pairs. The 6 pairs of solid elements, whose values rest on estimated surface energies, were 0.27 J/m² off (root mean square), but the 24 of a metal on a carbide, nitride or boride, mostly measured as liquid drops and then raised by 28% (the median by which the solid metals' calculated surface energies exceed their liquids' measured surface tensions), were 1.3 J/m² too high on average, and their differences hardly beat predicting none (1.15 against 1.26 J/m²). The work functions of 41 faces, nearly all of elements, were 0.31 eV off, and 0.11 eV too low on average. Works between other compounds, and the distance, are unchecked. About a fifth of the library was added after this comparison: most of its magnets, ordered alloys and semimetals, every crystal of over 24 atoms, and those with Pr, Nd or a noble gas.", "properties": {"work of separation": {"bar": "missed, with an error in a change of 1.18 J/m², against a bar of 0.45 and 1.44 for predicting no change", "least_change_taken_as_resolved": "1.45 J/m²"}, "contact potential": {"bar": "missed, with an error in a change of 0.41 eV, against a bar of 0.30 and 0.82 for predicting no change", "least_change_taken_as_resolved": "0.45 eV"}}}, "known_limit": "Where our DFT code holds a lanthanide's 4f shell in the core, it uses pslibrary's PAW files with an added f projector. That projector was set by agreement with VASP, so a repeat in VASP isn't wholly independent.", "warnings": ["The 4f electrons of Tb are held in the core, as for a trivalent atom, by pslibrary's PAW files with an added f projector that was set by agreement with VASP.", "Nothing tests how far the two crystals would react in time, or whether this interface could be grown. Other faces, endings or oxygen contents can give very different values."], "caution": "Some of these results are doubtful; see the notes after them.", "substrate": {"formula": "ZrN", "space_group": "Fm-3m", "lattice_lengths_A": [4.58, 4.58, 4.58], "face": "(100)", "cells_in_the_ending": 1, "outer_planes_before_relaxing": "ZrN, ZrN at 2.3 Å", "on_the_relaxed_bare_face": "each element's outermost atom lies at a depth of 0.0 Å for N and 0.2 Å for Zr", "bare_work_function_eV": 2.18}, "film": {"formula": "TbAs", "space_group": "Fm-3m", "lattice_lengths_A": [5.824, 5.824, 5.824], "face": "(100)", "cells_in_the_ending": 1, "outer_planes_before_relaxing": "TbAs, TbAs at 2.9 Å", "on_the_relaxed_bare_face": "each element's outermost atom lies at a depth of 0.0 Å for As and 0.1 Å for Tb", "note": "The lattice lengths are the unstrained crystal's, and the bare levels the strained film's.", "bare_work_function_eV": 3.99}, "fit": "5 cells of TbAs(100) on 8 of ZrN(100), with [031] along [001], in 83.9 Å² and 136 atoms; the film is strained by −0.5% and −0.5% in the plane and +0.4% along its normal", "values": {"work_of_separation_J_per_m2": 1.19, "shortest_distance_across_A": 2.84, "contact_potential_eV": 1.81}, "standard_errors": {}, "definitions": {"work_of_separation_J_per_m2": "The energy to part the interface into two relaxed slabs, with the film still strained.", "shortest_distance_across_A": "The shortest distance between an atom of the substrate and one of the film.", "contact_potential_eV": "The film's work function less the substrate's, on the bare faces that join."}, "search": ["the learned potential PET-MAD, with D3's dispersion, relaxed 32 placings, and has a work of separation of 1.09 J/m² for this one", "ZrN ends, before relaxing and in one cell of its face, in ZrN, ZrN at 2.3 Å", "TbAs ends, before relaxing and in one cell of its face, in TbAs, TbAs at 2.9 Å", "the potential has no spin, and was given Y in place of Tb"], "other_endings": [], "bonding": "shortest distance across 2.84 Å (Tb–N, the film's atom first); contacts within 1.17 times their covalent radii and 0.7 Å of both atoms' shortest: Tb–N 2.4 per nm² at 2.84–2.90 Å, As–Zr 7.2 per nm² at 2.85–3.24 Å, Tb–Zr 7.2 per nm² at 3.40–3.58 Å", "structure": {"cell_A": [[6.477, 6.477, 0.0], [-6.477, 6.477, 0.0], [0.0, 0.0, 38.4]], "symbols": "Zr N Zr N Zr N Zr N Zr N Zr N Zr N Zr N Zr N Zr N Zr N Zr N Zr N Zr N Zr N Zr N Zr N Zr N Zr N Zr N Zr N Zr N Zr N Zr N Zr N Zr N Zr N Zr N Zr N Zr N Zr N Zr N Zr N Zr N Zr N Zr N Zr N Zr N Zr N Zr N Zr N Zr N Zr N Zr N Zr N Zr N Zr N Zr N Tb As Tb As Tb As Tb As Tb As Tb As Tb As Tb As Tb As Tb As Tb As Tb As Tb As Tb As Tb As Tb As Tb As Tb As Tb As Tb As", "substrate_atoms": 96, "positions_from_the_learned_potential_A": [[-1.62, 4.86, 7.78], [-3.23, 6.48, 7.58], [3.24, 9.71, 9.96], [-1.62, 4.86, 9.93], [-1.62, 4.86, 12.24], [-0.0, 3.24, 12.24], [-3.24, 3.24, 14.53], [-1.62, 4.86, 14.53], [-1.6, 4.84, 16.89], [-3.24, 3.25, 16.91], [-3.28, 3.29, 19.22], [-1.56, 4.89, 19.33], [-1.62, 8.1, 7.78], [-3.23, 9.72, 7.58], [-3.24, 6.48, 9.96], [-1.62, 8.1, 9.93], [-1.62, 8.1, 12.24], [-0.0, 6.48, 12.24], [-3.24, 6.48, 14.53], [-1.62, 8.1, 14.53], [-1.6, 8.06, 16.77], [-3.22, 6.48, 16.88], [-3.18, 6.54, 19.1], [-1.57, 8.13, 19.0], [-4.86, 8.1, 7.78], [0.0, 3.24, 7.58], [-0.0, 12.95, 9.96], [-4.86, 8.1, 9.93], [1.62, 1.62, 12.24], [-3.24, 6.48, 12.24], [0.0, 0.0, 14.53], [1.62, 1.62, 14.53], [1.58, 1.59, 16.81], [6.46, 6.48, 16.87], [6.42, 6.42, 19.08], [-4.84, 8.06, 19.06], [1.62, 4.86, 7.78], [0.0, 6.48, 7.58], [-0.0, 3.24, 9.96], [1.62, 4.86, 9.93], [1.62, 4.86, 12.24], [3.24, 3.24, 12.24], [0.0, 3.24, 14.53], [1.62, 4.86, 14.53], [1.59, 4.84, 16.8], [-0.0, 3.22, 16.9], [0.05, 3.17, 19.2], [1.64, 4.78, 19.06], [1.62, 8.1, 7.78], [0.0, 9.72, 7.58], [-0.0, 6.48, 9.96], [1.62, 8.1, 9.93], [1.62, 8.1, 12.24], [3.24, 6.48, 12.24], [0.0, 6.48, 14.53], [1.62, 8.1, 14.53], [1.64, 8.11, 16.81], [0.02, 6.47, 16.88], [0.07, 6.52, 19.1], [1.6, 8.17, 19.06], [-4.86, 4.86, 7.78], [-6.47, 6.48, 7.58], [-0.0, 9.71, 9.96], [-4.86, 4.86, 9.93], [1.62, 11.34, 12.24], [3.24, 9.72, 12.24], [-0.0, 9.72, 14.53], [1.62, 11.34, 14.53], [-4.82, 4.88, 16.82], [0.01, 9.73, 16.82], [-0.03, 9.77, 18.94], [-4.87, 4.9, 19.08], [-1.62, 11.34, 7.78], [3.24, 6.48, 7.58], [-3.24, 9.71, 9.96], [-1.62, 11.33, 9.93], [4.86, 4.86, 12.24], [-0.0, 9.72, 12.24], [3.24, 3.24, 14.53], [4.86, 4.86, 14.53], [4.84, 4.9, 16.76], [-3.24, 9.7, 16.82], [-3.2, 9.67, 18.92], [4.81, 4.83, 18.98], [-1.62, 1.62, 7.78], [-3.23, 3.24, 7.58], [3.24, 6.48, 9.96], [-1.62, 1.62, 9.93], [4.86, 8.1, 12.24], [6.48, 6.48, 12.24], [3.24, 6.48, 14.53], [4.86, 8.1, 14.53], [4.83, 8.12, 16.88], [3.22, 6.48, 16.87], [3.17, 6.42, 19.08], [4.79, 8.05, 19.3], [-1.0, 11.58, 30.68], [4.18, 7.69, 30.82], [4.18, 7.69, 27.88], [-1.0, 11.58, 27.85], [-0.99, 11.61, 24.97], [-4.89, 6.4, 25.02], [4.32, 7.74, 22.04], [-0.92, 11.57, 21.98], [-3.6, 3.81, 30.68], [-4.89, 6.4, 30.82], [-4.89, 6.39, 27.88], [-3.59, 3.8, 27.85], [-3.57, 3.79, 24.97], [-1.01, 5.12, 24.93], [-4.9, 6.39, 22.27], [-3.64, 3.72, 22.08], [-2.3, 7.69, 30.68], [2.88, 3.81, 30.82], [2.88, 3.8, 27.88], [-2.3, 7.69, 27.85], [-2.32, 7.67, 24.97], [0.28, 8.98, 25.01], [2.87, 3.89, 22.28], [-2.41, 7.71, 22.0], [1.59, 6.4, 30.68], [0.29, 8.99, 30.82], [0.29, 8.99, 27.88], [1.59, 6.4, 27.85], [1.58, 6.4, 24.96], [4.18, 7.69, 24.94], [0.28, 8.92, 22.27], [1.59, 6.42, 21.91], [0.29, 2.51, 30.68], [-1.0, 5.1, 30.82], [-1.0, 5.1, 27.88], [0.29, 2.51, 27.85], [0.26, 2.54, 24.97], [2.89, 3.82, 25.01], [-1.15, 5.08, 22.01], [0.34, 2.61, 22.06]], "relaxed_positions_A": [[-1.62, 4.86, 7.78], [-3.23, 6.48, 7.58], [3.24, 9.71, 9.96], [-1.62, 4.86, 9.93], [-1.62, 4.86, 12.24], [0.0, 3.24, 12.24], [-3.24, 3.24, 14.53], [-1.62, 4.86, 14.53], [-1.6, 4.83, 16.85], [-3.24, 3.26, 16.94], [-3.28, 3.27, 19.25], [-1.56, 4.87, 19.26], [-1.62, 8.1, 7.78], [-3.23, 9.72, 7.58], [-3.24, 6.48, 9.96], [-1.62, 8.1, 9.93], [-1.62, 8.1, 12.24], [0.0, 6.48, 12.24], [-3.24, 6.48, 14.53], [-1.62, 8.1, 14.53], [-1.59, 8.05, 16.76], [-3.22, 6.48, 16.91], [-3.19, 6.52, 19.12], [-1.57, 8.12, 18.96], [-4.86, 8.1, 7.78], [0.0, 3.24, 7.58], [-0.0, 12.95, 9.96], [-4.86, 8.1, 9.93], [1.62, 1.62, 12.24], [-3.24, 6.48, 12.24], [0.0, 0.0, 14.53], [1.62, 1.62, 14.53], [1.58, 1.59, 16.8], [6.46, 6.47, 16.91], [6.42, 6.44, 19.11], [-4.84, 8.05, 19.04], [1.62, 4.86, 7.78], [0.0, 6.48, 7.58], [-0.0, 3.24, 9.96], [1.62, 4.86, 9.93], [1.62, 4.86, 12.24], [3.24, 3.24, 12.24], [0.0, 3.24, 14.53], [1.62, 4.86, 14.53], [1.58, 4.84, 16.8], [0.0, 3.21, 16.93], [0.04, 3.19, 19.23], [1.63, 4.78, 19.04], [1.62, 8.1, 7.78], [0.0, 9.72, 7.58], [-0.0, 6.48, 9.96], [1.62, 8.1, 9.93], [1.62, 8.1, 12.24], [3.24, 6.48, 12.24], [0.0, 6.48, 14.53], [1.62, 8.1, 14.53], [1.65, 8.11, 16.8], [0.02, 6.48, 16.91], [0.06, 6.52, 19.13], [1.6, 8.17, 19.05], [-4.86, 4.86, 7.78], [-6.47, 6.48, 7.58], [-0.0, 9.71, 9.96], [-4.86, 4.86, 9.93], [1.62, 11.34, 12.24], [3.24, 9.72, 12.24], [0.0, 9.72, 14.53], [1.62, 11.34, 14.53], [-4.81, 4.88, 16.8], [-0.0, 9.73, 16.86], [-0.03, 9.78, 18.99], [-4.87, 4.91, 19.06], [-1.62, 11.34, 7.78], [3.24, 6.48, 7.58], [-3.24, 9.71, 9.96], [-1.62, 11.33, 9.93], [4.86, 4.86, 12.24], [0.0, 9.72, 12.24], [3.24, 3.24, 14.53], [4.86, 4.86, 14.53], [4.83, 4.9, 16.76], [-3.23, 9.7, 16.85], [-3.2, 9.66, 18.98], [4.81, 4.84, 18.95], [-1.62, 1.62, 7.78], [-3.23, 3.24, 7.58], [3.24, 6.48, 9.96], [-1.62, 1.62, 9.93], [4.86, 8.1, 12.24], [6.48, 6.48, 12.24], [3.24, 6.48, 14.53], [4.86, 8.1, 14.53], [4.83, 8.13, 16.85], [3.22, 6.47, 16.91], [3.18, 6.42, 19.12], [4.79, 8.07, 19.23], [-1.0, 11.59, 30.69], [4.18, 7.7, 30.83], [4.18, 7.7, 27.89], [-1.0, 11.59, 27.86], [-1.0, 11.61, 24.99], [-4.89, 6.41, 25.01], [4.31, 7.73, 22.08], [-0.92, 11.57, 21.92], [-3.6, 3.82, 30.69], [-4.89, 6.41, 30.83], [-4.89, 6.41, 27.89], [-3.59, 3.82, 27.86], [-3.56, 3.8, 24.98], [-1.0, 5.12, 24.95], [-4.89, 6.39, 22.27], [-3.63, 3.74, 22.03], [-2.3, 7.7, 30.69], [2.88, 3.82, 30.83], [2.88, 3.82, 27.89], [-2.3, 7.7, 27.86], [-2.3, 7.68, 24.99], [0.29, 8.99, 25.01], [2.87, 3.89, 22.28], [-2.39, 7.72, 21.92], [1.59, 6.41, 30.69], [0.29, 9.0, 30.83], [0.29, 9.0, 27.89], [1.59, 6.41, 27.86], [1.59, 6.41, 24.97], [4.18, 7.69, 24.95], [0.3, 8.93, 22.27], [1.59, 6.42, 21.87], [0.29, 2.52, 30.69], [-1.0, 5.11, 30.83], [-1.0, 5.11, 27.89], [0.29, 2.52, 27.86], [0.26, 2.54, 24.98], [2.89, 3.82, 25.01], [-1.12, 5.1, 22.05], [0.34, 2.59, 22.02]], "largest_force_eV_per_A": 0.063}, "notes_on_the_results": {"warnings": ["TbAs has few states at its Fermi level, which its faces, strain or doping can therefore move, and it's calculated without spin–orbit coupling."]}, "run_times": ["structure search with the learned potential PET-MAD and D3 (136 atoms): 100 s on 16 vCPUs (AMD EPYC).", "r²SCAN+rVV10 relaxation of a slab in our DFT code, 3 runs (40 to 136 atoms): 29 to 222 s each on 16 vCPUs (AMD EPYC, Intel Xeon).", "r²SCAN+rVV10 single point of a slab in our DFT code (136 atoms): 302 s on 60 vCPUs (AMD EPYC).", "r²SCAN+rVV10 single point of a slab in our DFT code, 2 runs (40 to 96 atoms): 73 to 296 s each on 16 vCPUs (Intel Xeon)."]}